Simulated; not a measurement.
{"property": "adsorption energy", "adsorbate": "Hthd", "adsorbate_name": "2,2,6,6-tetramethyl-3,5-heptanedione (enol)", "adsorbate_formula": "C11H20O2", "surface": "TiN(111), with a full layer of NH in the places of the next N", "series": ["Adsorption of the β-diketones on TiN(111), with a full layer of NH in the places of the next N, changing the end groups", "Adsorption of Hthd on TiN(111), changing how the surface is ended"], "definition": "The energy of the slab with one adsorbate, less those of the relaxed clean slab and the free adsorbate, so that a negative one means binding. It has no zero-point, thermal or spin–orbit term.", "method": "Plane-wave PAW DFT, with a dipole correction and Gaussian smearing of 0.2 eV, extrapolated to none. r²SCAN+rVV10 relaxed the slabs at a cutoff of 570 eV with a shifted 2×2 mesh, and their energies are single points with a shifted 3×3 mesh. rev-vdW-DF2 and vdW-DF2 each relaxed the lowest structure and its references again, with no search of its own (so a looser form may be lower in it) and with the slab scaled to its own lattice, at 510 eV (570 for vdW-DF2). The free adsorbate is in a box, at Γ with 0.01 eV of smearing, relaxed from a conformer that the learned potential OrbMol chose. The DFT code's cutoffs are the middle of a smooth edge, and its single points have its search for lower electronic states. The slab's runs have no spin.", "slab": "The slab was cut from the bulk crystal, with 7 atomic layers, of which 4 are Ti. The lowest 3 are held at the bulk's places. A held layer of O covers its back. Its pattern was then repeated in a wider cell. Its cell has 76 Ti, 76 N, 19 H and 19 O, and one adsorbate on one side, which is 0.68 per nm².", "search": "The learned potential PET-MAD with D3 and another learned potential proposed poses from 240 starts and 48 further moves. DFT took a few steps in 10 trials, and went on to relax 4. The search was for the whole molecule, and didn't look for its reactions, whose products may lie much lower. Starts were put in contact, so a barrier may lie between the gas and a structure here.", "known_errors": "This sort of face wasn't checked against measurements. On others r²SCAN+rVV10 mostly bound small adsorbates too strongly, with mean errors of 23% for atoms, radicals and CO on bare metals, 31% for other molecules there and 41% on bare conducting compounds. Against the RPA on its own structures, on Cu, Ru, Mo and TiN, r²SCAN+rVV10 bound molecules more strongly by 0.42 eV on average (44%, in 38 cases), and atoms and radicals by 0.45 eV (12%, in 17). rev-vdW-DF2 did so by 21% and 13%. In 70 random cases, two searches that were at least as thorough as this one differed by over 0.05 eV in five (by up to 1.2 eV, or about 50%), and in a sixth only one of them found a minimum with the molecule whole. So a lower structure is missed in a few per cent or more. In 25 cases, 1.3 to 2 times the area moved the energy by 0.02 eV on average (1%), and 0.19 at most. On ten metallic faces two more held layers moved CO's and O's energies by 0.06 eV on average (2%), and by 0.13 at most.", "notes": ["The full, ordered layer is an idealised ending."], "adsorption_energy_eV": {"r²SCAN+rVV10": -0.83, "rev-vdW-DF2": -0.71, "vdW-DF2": -0.73}, "agreement": "The 3 functionals agree on the sign. They span 0.12 eV, or 14% of r²SCAN+rVV10's value.", "log10_of_the_desorption_rate_per_s": {"about": "Only an estimate, which takes the binding energy for the barrier. Its prefactor of 1e16 per second is assumed, and could be off by two or three powers of ten. Each 0.1 eV of error in the energy is about another, and r²SCAN+rVV10 mostly binds too strongly, so the true rate is probably higher, and may lie outside the range. A reaction may come first.", "150 °C": {"r²SCAN+rVV10": 6, "range_over_the_functionals": [6, 8]}, "300 °C": {"r²SCAN+rVV10": 9, "range_over_the_functionals": [9, 10]}}, "in_r²SCAN+rVV10": {"geometry": {"about": "A bond here is a distance within 0.4 Å of the sum of two covalent radii, or 0.3 Å with H.", "binding": "No atom of it is within bonding distance of the surface. It accepts 1 hydrogen bond.", "hydrogen_bonds_ang": [{"surface N–H···O": 2.28}], "height_of_its_lowest_O_over_the_outermost_N_ang": 3.16, "largest_move_in_the_slab_but_for_H_ang": {"Ti": 0.03}, "shortest_distance_to_its_periodic_images_ang": 4.52}, "parts_of_the_energy_eV": {"straining_the_slab": 0.04, "straining_the_adsorbate": 0.08, "between_its_periodic_images_without_the_slab": -0.01, "joining_the_two_in_those_shapes": -0.94}, "rVV10's_term_within_the_whole_eV": -0.68, "bader_charges_e": {"net_on_the_adsorbate's_atoms": -0.04, "at_its_closest_bonds_before_and_after": {"surface H (which had bonds to 1 N)": [0.35, 0.38], "adsorbate O (which had bonds to 1 C)": [-1.19, -1.2]}}, "dipole_of_the_free_adsorbate_debye": 2.77, "work_function_clean_and_covered_eV": [2.49, 2.33], "other_relaxed_structures": [{"binding": "No atom of it is within bonding distance of the surface, and it has no ordinary hydrogen bond.", "energy_from_the_same_zero_eV": -0.82}], "structure": {"about": "In Å, from the slab's nearest atom, with z along the outward normal.", "cell_ang": [[13.02, 0.0, 0.0], [-6.51, 11.276, 0.0], [0.0, 0.0, 34.0]], "adsorbate": ["C 5.77 -2.68 4.45", "C 5.72 -2.64 2.91", "C 6.62 -3.74 2.35", "C 6.21 -1.27 2.43", "C 4.27 -2.90 2.52", "O 3.93 -4.06 2.17", "C 3.29 -1.87 2.67", "C 1.95 -2.17 2.54", "O 1.56 -3.38 2.22", "C 0.84 -1.19 2.86", "C -0.47 -1.61 2.19", "C 1.23 0.23 2.41", "C 0.65 -1.20 4.39", "H 5.15 -1.90 4.89", "H 6.80 -2.54 4.79", "H 5.42 -3.65 4.82", "H 6.60 -3.75 1.26", "H 6.31 -4.72 2.70", "H 7.65 -3.56 2.66", "H 5.67 -0.45 2.89", "H 6.13 -1.17 1.34", "H 7.27 -1.15 2.70", "H 3.59 -0.88 2.95", "H 2.44 -3.91 2.11", "H -0.79 -2.59 2.53", "H -1.24 -0.88 2.43", "H -0.36 -1.66 1.10", "H 0.38 0.90 2.55", "H 2.06 0.63 2.99", "H 1.51 0.24 1.35", "H -0.16 -0.52 4.66", "H 1.56 -0.89 4.91", "H 0.38 -2.21 4.73"], "nearest_atoms_of_the_slab": ["H 0.00 0.00 0.00", "H 5.45 -2.53 0.01", "H 0.49 -3.19 0.01", "H 8.34 -3.67 0.01", "H 2.49 1.73 0.02", "H 5.83 -5.46 0.02", "H 3.25 -4.28 0.00", "H -2.36 -1.89 0.02", "H 7.98 -0.69 0.02", "H 5.19 0.52 0.03", "H 2.88 -1.34 0.02", "N 0.41 -3.07 -0.99", "N 0.06 -0.09 -1.01", "N 5.54 -2.48 -1.00", "N 8.30 -3.66 -1.00", "N -2.34 -1.88 -1.00", "N 5.89 -5.44 -0.99", "N 2.47 1.68 -1.00", "N 7.95 -0.70 -0.99", "N 5.21 0.49 -0.99", "N 2.81 -1.29 -0.99", "N 3.16 -4.26 -1.01", "H -0.27 2.88 0.02", "Ti 6.58 -3.86 -2.06", "Ti 6.23 -0.90 -2.06", "H 0.77 -6.02 0.02", "H -2.68 1.09 0.02", "Ti 1.09 -1.48 -2.04"]}}, "as_the_other_functionals_relaxed_it": {"rev-vdW-DF2": {"lattice_longer_by_percent": 0.1, "binding": "No atom of it is within bonding distance of the surface, and it has no ordinary hydrogen bond.", "distance_from_its_O_to_H_ang": 2.31}, "vdW-DF2": {"lattice_longer_by_percent": 2.5, "binding": "No atom of it is within bonding distance of the surface, and it has no ordinary hydrogen bond.", "distance_from_its_O_to_H_ang": 2.35}}, "orbital_levels_from_the_vacuum_eV": {"about": "An empty level within 1.2 eV of the vacuum is left out.", "r²SCAN+rVV10": {"free_adsorbate": {"highest_filled": -6.02, "lowest_empty": -1.98}}}, "runs_below": "They are those on the slab with its adsorbate, and any that ran out of memory. The references' had like inputs, and are left out with their warnings. The first steps were stopped after six on purpose, which the DFT code can call a failure.", "run_times": ["relaxations with a learned potential, and not DFT (223 atoms): 79 s on one shared H100.", "search for poses with the learned potential PET-MAD-S 1.6.0 and D3 (223 atoms): 3,198 s on 16 vCPUs (AMD EPYC).", "run in the DFT code that needed more memory, 8 runs: 212 to 760 s each on 8 vCPUs (AMD EPYC, Intel Xeon).", "r²SCAN+rVV10 first steps from several poses in the DFT code, 3 runs (223 atoms): 1,289 to 2,653 s each on 16 vCPUs (AMD EPYC, Intel Xeon).", "r²SCAN+rVV10 relaxation, 4 runs (223 atoms): 139 to 2,247 s each on 16 vCPUs (AMD EPYC, Intel Xeon).", "r²SCAN+rVV10 single point, 4 runs (223 atoms): 318 to 1,011 s each on 32 vCPUs (AMD EPYC, Intel Xeon).", "rev-vdW-DF2 relaxation (223 atoms): 472 s on 16 vCPUs (AMD EPYC).", "rev-vdW-DF2 single point (223 atoms): 117 s on 32 vCPUs (Intel Xeon).", "vdW-DF2 relaxation (223 atoms): 1,291 s on 16 vCPUs (AMD EPYC).", "vdW-DF2 single point (223 atoms): 271 s on 32 vCPUs (Intel Xeon)."]}